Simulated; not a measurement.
{"material": "amorphous Si₀.₉Ho₀.₁O₁.₉₅ on GaN", "family": "amorphous insulators on GaN and silicon carbide", "design": {"channel": "GaN", "host": "Si", "guest": "Ho", "share": 0.1, "nitrogen": 0}, "what": "one periodic stack of amorphous Si₀.₉Ho₀.₁O₁.₉₅ and GaN(0001), with two interfaces", "formula": "Ga120Ho4H18N120O87Si36", "method": "Quenched from the melt with the learned potential PET-MAD, and partly relaxed in r²SCAN (our DFT code) with the channel's inner planes held. The barriers use this stack's line-up, HSE06 edges for the channel, and dielectric-dependent PBE0 edges for the vibrating glass. The channel is two mirrored halves, whose backs are capped with hydrogen and face each other across a gap.", "check_against_measurements": {"summary": "Barriers for holes were compared with 18 photoemission values from three groups, mostly of simple oxides on GaN. A change of insulator within one group's values was 0.63 eV off, against 1.03 eV for predicting no change, but among the metal oxides alone it was hardly better than predicting no change. Barriers for electrons failed the same check (1.6 eV off, no better than no change), and oxynitrides, the interface's own dipole and the other properties are unchecked.", "properties": {"barrier for holes": {"bar": "missed, with an error in a change of 0.63 eV, where 0.5 was allowed and predicting no change gives 1.03", "least_change_taken_as_resolved": "0.65 eV"}}, "failed": {"barrier for electrons": "an error in a change of 1.63 eV, against a bar of 0.50 and 1.60 for predicting no change"}}, "known_limit": "Against 12 measured cases on GaN and SiC, ten of this method's conduction edges were within about 0.8 eV, as often high as low. MgO's was about 3 eV too low, and that of an oxide of Al and Ti 1.5 eV too high. So a change in the barrier for electrons between insulators was no better than predicting none. Where our DFT code holds a lanthanide's 4f shell in the core, it uses pslibrary's PAW files with an added f projector. That projector was set by agreement with VASP, so a repeat in VASP isn't wholly independent.", "caveats": ["The learned potential treated Ho as Y. DFT has Ho with its 4f shell in the core, so the edges leave out any 4f levels.", "By our own rule, a cell is partly crystallised if its cations' strongest Bragg peak is over half a perfect crystal's. Glassy ones have 0.15 to 0.4 of it, and some lie between.", "The hybrid's gaps of these glasses can miss those of real films by about 2 eV either way. Silica's is 9.9 eV against a measured 8.9 (Afanas'ev and Stesmans, 2000), and MgO's barriers on GaN are 2.3 eV for holes and 0.1 for electrons, against a measured 1.2 and 2.8 (Supardan and colleagues, 2019)."], "against_photoemission": "This very pair wasn't compared. In the check's SiO₂ on GaN, the barrier for holes is within 0.1 eV of the median of 2 series of measurements (whose values span 1.2 eV). This design may miss by another amount.", "quench_ps": 13.8, "partly_crystallised": false, "strongest_bragg_peak_of_the_cations": 0.201, "barriers_ev": {"electrons": 3.953, "holes": 1.593}, "r2scan_gap_at_one_k_point_ev": 1.817, "largest_force_left_ev_angstrom": 0.073, "structure_from_learned_potential": {"lattice_angstrom": [[9.567, 5.524, 0.0], [-9.567, 5.524, 0.0], [0.0, 0.0, 46.868]], "sites_fractional": [["Ga", 0.0186, 0.5112, 0.6014], ["Ga", 0.1557, 0.8309, 0.5977], ["Ga", 0.9969, 0.0055, 0.5928], ["Ga", 0.1721, 0.3374, 0.591], ["Ga", 0.3439, 0.6726, 0.5988], ["Ga", 0.3347, 0.1706, 0.5988], ["Ga", 0.5092, 0.5028, 0.6023], ["Ga", 0.6698, 0.837, 0.5978], ["Ga", 0.4998, 0.0013, 0.5995], ["Ga", 0.6843, 0.3522, 0.597], ["Ga", 0.8485, 0.6658, 0.6009], ["Ga", 0.8368, 0.1726, 0.5993], ["N", 0.1783, 0.6763, 0.5851], ["N", 0.3286, 0.0006, 0.5864], ["N", 0.1709, 0.1708, 0.5824], ["N", 0.3439, 0.5025, 0.5854], ["N", 0.504, 0.8383, 0.5842], ["N", 0.505, 0.3362, 0.5864], ["N", 0.6752, 0.6672, 0.5875], ["N", 0.8306, 0.0066, 0.5833], ["N", 0.6697, 0.1741, 0.5868], ["N", 0.8573, 0.5098, 0.583], ["N", 0.9973, 0.8403, 0.5822], ["N", 0.0056, 0.3393, 0.5851], ["Ga", 0.1675, 0.6672, 0.5436], ["Ga", 0.3322, 0.9995, 0.5439], ["Ga", 0.1678, 0.1663, 0.5413], ["Ga", 0.3373, 0.5025, 0.5428], ["Ga", 0.5002, 0.8341, 0.5432], ["Ga", 0.5005, 0.3342, 0.5439], ["Ga", 0.6686, 0.6664, 0.5446], ["Ga", 0.8317, 0.0006, 0.5423], ["Ga", 0.6668, 0.1675, 0.544], ["Ga", 0.8373, 0.5023, 0.5427], ["Ga", 0.9991, 0.8327, 0.5419], ["Ga", 0.9986, 0.3347, 0.5429], ["N", 0.0, 0.5, 0.5296], ["N", 0.1667, 0.8333, 0.5296], ["N", 0.0, 0.0, 0.5296], ["N", 0.1667, 0.3333, 0.5296], ["N", 0.3333, 0.6667, 0.5296], ["N", 0.3333, 0.1667, 0.5296], ["N", 0.5, 0.5, 0.5296], ["N", 0.6667, 0.8333, 0.5296], ["N", 0.5, 0.0, 0.5296], ["N", 0.6667, 0.3333, 0.5296], ["N", 0.8333, 0.6667, 0.5296], ["N", 0.8333, 0.1667, 0.5296], ["Ga", 0.0, 0.5, 0.4878], ["Ga", 0.1667, 0.8333, 0.4878], ["Ga", 0.0, 0.0, 0.4878], ["Ga", 0.1667, 0.3333, 0.4878], ["Ga", 0.3333, 0.6667, 0.4878], ["Ga", 0.3333, 0.1667, 0.4878], ["Ga", 0.5, 0.5, 0.4878], ["Ga", 0.6667, 0.8333, 0.4878], ["Ga", 0.5, 0.0, 0.4878], ["Ga", 0.6667, 0.3333, 0.4878], ["Ga", 0.8333, 0.6667, 0.4878], ["Ga", 0.8333, 0.1667, 0.4878], ["N", 0.1667, 0.6667, 0.4742], ["N", 0.3333, 1.0, 0.4742], ["N", 0.1667, 0.1667, 0.4742], ["N", 0.3333, 0.5, 0.4742], ["N", 0.5, 0.8333, 0.4742], ["N", 0.5, 0.3333, 0.4742], ["N", 0.6667, 0.6667, 0.4742], ["N", 0.8333, 1.0, 0.4742], ["N", 0.6667, 0.1667, 0.4742], ["N", 0.8333, 0.5, 0.4742], ["N", 0.0, 0.8333, 0.4742], ["N", 1.0, 0.3333, 0.4742], ["Ga", 0.1667, 0.6667, 0.4324], ["Ga", 0.3333, 1.0, 0.4324], ["Ga", 0.1667, 0.1667, 0.4324], ["Ga", 0.3333, 0.5, 0.4324], ["Ga", 0.5, 0.8333, 0.4324], ["Ga", 0.5, 0.3333, 0.4324], ["Ga", 0.6667, 0.6667, 0.4324], ["Ga", 0.8333, 1.0, 0.4324], ["Ga", 0.6667, 0.1667, 0.4324], ["Ga", 0.8333, 0.5, 0.4324], ["Ga", 0.0, 0.8333, 0.4324], ["Ga", 1.0, 0.3333, 0.4324], ["N", 0.0, 0.5, 0.4187], ["N", 0.1667, 0.8333, 0.4187], ["N", 0.0, 0.0, 0.4187], ["N", 0.1667, 0.3333, 0.4187], ["N", 0.3333, 0.6667, 0.4187], ["N", 0.3333, 0.1667, 0.4187], ["N", 0.5, 0.5, 0.4187], ["N", 0.6667, 0.8333, 0.4187], ["N", 0.5, 0.0, 0.4187], ["N", 0.6667, 0.3333, 0.4187], ["N", 0.8333, 0.6667, 0.4187], ["N", 0.8333, 0.1667, 0.4187], ["Ga", 0.0, 0.5, 0.377], ["Ga", 0.1667, 0.8333, 0.377], ["Ga", 0.0, 0.0, 0.377], ["Ga", 0.1667, 0.3333, 0.377], ["Ga", 0.3333, 0.6667, 0.377], ["Ga", 0.3333, 0.1667, 0.377], ["Ga", 0.5, 0.5, 0.377], ["Ga", 0.6667, 0.8333, 0.377], ["Ga", 0.5, 0.0, 0.377], ["Ga", 0.6667, 0.3333, 0.377], ["Ga", 0.8333, 0.6667, 0.377], ["Ga", 0.8333, 0.1667, 0.377], ["N", 0.1667, 0.6667, 0.3633], ["N", 0.3333, 1.0, 0.3633], ["N", 0.1667, 0.1667, 0.3633], ["N", 0.3333, 0.5, 0.3633], ["N", 0.5, 0.8333, 0.3633], ["N", 0.5, 0.3333, 0.3633], ["N", 0.6667, 0.6667, 0.3633], ["N", 0.8333, 1.0, 0.3633], ["N", 0.6667, 0.1667, 0.3633], ["N", 0.8333, 0.5, 0.3633], ["N", 0.0, 0.8333, 0.3633], ["N", 1.0, 0.3333, 0.3633], ["H", 0.3333, 1.0, 0.3416], ["H", 0.1667, 0.1667, 0.3416], ["H", 0.3333, 0.5, 0.3416], ["H", 0.5, 0.8333, 0.3416], ["H", 0.6667, 0.6667, 0.3416], ["H", 0.6667, 0.1667, 0.3416], ["H", 0.8333, 0.5, 0.3416], ["H", 0.0, 0.8333, 0.3416], ["H", 1.0, 0.3333, 0.3416], ["Ga", 0.9976, 0.4959, 0.0032], ["Ga", 0.1589, 0.833, 0.002], ["Ga", 0.9989, 0.9968, 0.9998], ["Ga", 0.1638, 0.3318, 0.9995], ["Ga", 0.33, 0.6688, 0.0018], ["Ga", 0.3311, 0.1682, 0.9985], ["Ga", 0.4976, 0.4961, 0.9993], ["Ga", 0.6685, 0.83, 0.9993], ["Ga", 0.4989, 0.0009, 0.0009], ["Ga", 0.6622, 0.3286, 0.0009], ["Ga", 0.8288, 0.6628, 0.0007], ["Ga", 0.8384, 0.1676, 0.998], ["N", 0.1666, 0.6699, 0.0148], ["N", 0.3301, 0.9978, 0.013], ["N", 0.1657, 0.1648, 0.0133], ["N", 0.3314, 0.5025, 0.0126], ["N", 0.4995, 0.8334, 0.0123], ["N", 0.4966, 0.3306, 0.0144], ["N", 0.662, 0.6621, 0.0139], ["N", 0.8322, 0.9979, 0.013], ["N", 0.6682, 0.1618, 0.0134], ["N", 0.8288, 0.4957, 0.0138], ["N", 0.995, 0.8294, 0.0155], ["N", 0.9992, 0.3311, 0.015], ["Ga", 0.1669, 0.6674, 0.0563], ["Ga", 0.333, 0.0004, 0.0552], ["Ga", 0.1668, 0.1662, 0.0548], ["Ga", 0.333, 0.4995, 0.0549], ["Ga", 0.5007, 0.8338, 0.0552], ["Ga", 0.4993, 0.3329, 0.0553], ["Ga", 0.6658, 0.6658, 0.0552], ["Ga", 0.8336, 0.0002, 0.0547], ["Ga", 0.6681, 0.1663, 0.0551], ["Ga", 0.8322, 0.4996, 0.0555], ["Ga", 0.9991, 0.8331, 0.0561], ["Ga", 0.9998, 0.332, 0.0557], ["N", 0.0, 0.5, 0.0691], ["N", 0.1667, 0.8333, 0.0691], ["N", 0.0, 0.0, 0.0691], ["N", 0.1667, 0.3333, 0.0691], ["N", 0.3333, 0.6667, 0.0691], ["N", 0.3333, 0.1667, 0.0691], ["N", 0.5, 0.5, 0.0691], ["N", 0.6667, 0.8333, 0.0691], ["N", 0.5, 0.0, 0.0691], ["N", 0.6667, 0.3333, 0.0691], ["N", 0.8333, 0.6667, 0.0691], ["N", 0.8333, 0.1667, 0.0691], ["Ga", 0.0, 0.5, 0.1108], ["Ga", 0.1667, 0.8333, 0.1108], ["Ga", 0.0, 0.0, 0.1108], ["Ga", 0.1667, 0.3333, 0.1108], ["Ga", 0.3333, 0.6667, 0.1108], ["Ga", 0.3333, 0.1667, 0.1108], ["Ga", 0.5, 0.5, 0.1108], ["Ga", 0.6667, 0.8333, 0.1108], ["Ga", 0.5, 0.0, 0.1108], ["Ga", 0.6667, 0.3333, 0.1108], ["Ga", 0.8333, 0.6667, 0.1108], ["Ga", 0.8333, 0.1667, 0.1108], ["N", 0.1667, 0.6667, 0.1245], ["N", 0.3333, 1.0, 0.1245], ["N", 0.1667, 0.1667, 0.1245], ["N", 0.3333, 0.5, 0.1245], ["N", 0.5, 0.8333, 0.1245], ["N", 0.5, 0.3333, 0.1245], ["N", 0.6667, 0.6667, 0.1245], ["N", 0.8333, 1.0, 0.1245], ["N", 0.6667, 0.1667, 0.1245], ["N", 0.8333, 0.5, 0.1245], ["N", 0.0, 0.8333, 0.1245], ["N", 1.0, 0.3333, 0.1245], ["Ga", 0.1667, 0.6667, 0.1662], ["Ga", 0.3333, 1.0, 0.1662], ["Ga", 0.1667, 0.1667, 0.1662], ["Ga", 0.3333, 0.5, 0.1662], ["Ga", 0.5, 0.8333, 0.1662], ["Ga", 0.5, 0.3333, 0.1662], ["Ga", 0.6667, 0.6667, 0.1662], ["Ga", 0.8333, 1.0, 0.1662], ["Ga", 0.6667, 0.1667, 0.1662], ["Ga", 0.8333, 0.5, 0.1662], ["Ga", 0.0, 0.8333, 0.1662], ["Ga", 1.0, 0.3333, 0.1662], ["N", 0.0, 0.5, 0.1799], ["N", 0.1667, 0.8333, 0.1799], ["N", 0.0, 0.0, 0.1799], ["N", 0.1667, 0.3333, 0.1799], ["N", 0.3333, 0.6667, 0.1799], ["N", 0.3333, 0.1667, 0.1799], ["N", 0.5, 0.5, 0.1799], ["N", 0.6667, 0.8333, 0.1799], ["N", 0.5, 0.0, 0.1799], ["N", 0.6667, 0.3333, 0.1799], ["N", 0.8333, 0.6667, 0.1799], ["N", 0.8333, 0.1667, 0.1799], ["Ga", 0.0, 0.5, 0.2217], ["Ga", 0.1667, 0.8333, 0.2217], ["Ga", 0.0, 0.0, 0.2217], ["Ga", 0.1667, 0.3333, 0.2217], ["Ga", 0.3333, 0.6667, 0.2217], ["Ga", 0.3333, 0.1667, 0.2217], ["Ga", 0.5, 0.5, 0.2217], ["Ga", 0.6667, 0.8333, 0.2217], ["Ga", 0.5, 0.0, 0.2217], ["Ga", 0.6667, 0.3333, 0.2217], ["Ga", 0.8333, 0.6667, 0.2217], ["Ga", 0.8333, 0.1667, 0.2217], ["N", 0.1667, 0.6667, 0.2353], ["N", 0.3333, 1.0, 0.2353], ["N", 0.1667, 0.1667, 0.2353], ["N", 0.3333, 0.5, 0.2353], ["N", 0.5, 0.8333, 0.2353], ["N", 0.5, 0.3333, 0.2353], ["N", 0.6667, 0.6667, 0.2353], ["N", 0.8333, 1.0, 0.2353], ["N", 0.6667, 0.1667, 0.2353], ["N", 0.8333, 0.5, 0.2353], ["N", 0.0, 0.8333, 0.2353], ["N", 1.0, 0.3333, 0.2353], ["H", 0.3333, 1.0, 0.2571], ["H", 0.1667, 0.1667, 0.2571], ["H", 0.3333, 0.5, 0.2571], ["H", 0.5, 0.8333, 0.2571], ["H", 0.6667, 0.6667, 0.2571], ["H", 0.6667, 0.1667, 0.2571], ["H", 0.8333, 0.5, 0.2571], ["H", 0.0, 0.8333, 0.2571], ["H", 1.0, 0.3333, 0.2571], ["O", 0.4764, 0.0079, 0.9573], ["Si", 0.9684, 0.814, 0.9483], ["Si", 0.4065, 0.9412, 0.6673], ["O", 0.7475, 0.6287, 0.7871], ["Ho", 0.9287, 0.6114, 0.8527], ["O", 0.0975, 0.6389, 0.9162], ["O", 0.4059, 0.5067, 0.7304], ["O", 0.427, 0.9249, 0.7396], ["O", 0.8076, 0.6472, 0.7307], ["O", 0.8314, 0.9988, 0.6766], ["O", 0.4966, 0.0454, 0.7893], ["O", 0.9448, 0.5831, 0.7652], ["O", 0.6547, 0.8106, 0.9613], ["Si", 0.2174, 0.7291, 0.8144], ["Si", 0.9433, 0.9706, 0.7831], ["O", 0.1034, 0.0799, 0.7933], ["Si", 0.9339, 0.124, 0.6561], ["O", 0.5336, 0.8641, 0.9203], ["Si", 0.3206, 0.3328, 0.8756], ["Si", 0.6604, 0.3493, 0.905], ["O", 0.673, 0.3953, 0.8709], ["Si", 0.8652, 0.8329, 0.8888], ["O", 0.6407, 0.469, 0.9204], ["O", 0.1085, 0.791, 0.9602], ["O", 0.5685, 0.1834, 0.7154], ["O", 0.4242, 0.3109, 0.7042], ["O", 0.0389, 0.3698, 0.9184], ["Si", 0.4101, 0.8703, 0.9356], ["O", 0.4989, 0.7343, 0.8478], ["O", 0.7644, 0.1779, 0.7912], ["Ho", 0.6707, 0.7082, 0.8195], ["Si", 0.0047, 0.1342, 0.8861], ["Si", 0.2506, 0.1444, 0.7778], ["O", 0.9758, 0.4607, 0.8681], ["O", 0.7177, 0.5187, 0.6843], ["O", 0.8771, 0.1829, 0.9603], ["O", 0.4797, 0.9998, 0.6372], ["O", 0.1534, 0.5445, 0.7496], ["O", 0.9176, 0.3193, 0.751], ["Si", 0.5592, 0.324, 0.8456], ["Si", 0.5, 0.8519, 0.8256], ["O", 0.954, 0.9814, 0.8729], ["Si", 0.2184, 0.6242, 0.6568], ["O", 0.0371, 0.5164, 0.9656], ["O", 0.4498, 0.5251, 0.7934], ["O", 0.2501, 0.5978, 0.8219], ["Si", 0.2013, 0.7436, 0.8914], ["Si", 0.5622, 0.0329, 0.7205], ["Ho", 0.4231, 0.5491, 0.6829], ["O", 0.2648, 0.7905, 0.6631], ["O", 0.6618, 0.8614, 0.6353], ["O", 0.5218, 0.7951, 0.7954], ["O", 0.3491, 0.6375, 0.6367], ["O", 0.9049, 0.0714, 0.7635], ["O", 0.5264, 0.9517, 0.6898], ["O", 0.7957, 0.3355, 0.9094], ["O", 0.2355, 0.5538, 0.6849], ["Si", 0.8252, 0.1596, 0.7607], ["Si", 0.0207, 0.2502, 0.9416], ["O", 0.3042, 0.7299, 0.9566], ["O", 0.5332, 0.3905, 0.759], ["Si", 0.6216, 0.7872, 0.9282], ["O", 0.8347, 0.9035, 0.8084], ["O", 0.9207, 0.4912, 0.7144], ["O", 0.1583, 0.2284, 0.8722], ["O", 0.871, 0.2005, 0.638], ["Si", 0.4943, 0.1698, 0.9481], ["O", 0.075, 0.5348, 0.6388], ["Si", 0.4958, 0.4093, 0.7924], ["Si", 0.3666, 0.9455, 0.7696], ["Si", 0.334, 0.6077, 0.8527], ["Si", 0.4773, 0.2061, 0.6912], ["O", 0.3727, 0.2484, 0.7996], ["O", 0.4724, 0.458, 0.9619], ["O", 0.0611, 0.6882, 0.8164], ["O", 0.5231, 0.4921, 0.6436], ["O", 0.0086, 0.9606, 0.9624], ["O", 0.1578, 0.3177, 0.9614], ["Si", 0.7265, 0.8393, 0.6641], ["Si", 0.9312, 0.3462, 0.8926], ["O", 0.3141, 0.8779, 0.9109], ["O", 0.3515, 0.1527, 0.9602], ["O", 0.6028, 0.2237, 0.8297], ["O", 0.6263, 0.0049, 0.8329], ["O", 0.5593, 0.2815, 0.6619], ["O", 0.5938, 0.4457, 0.8217], ["Si", 0.1286, 0.6567, 0.9493], ["O", 0.1054, 0.9619, 0.667], ["O", 0.3488, 0.4738, 0.8586], ["O", 0.3736, 0.3662, 0.9082], ["O", 0.982, 0.71, 0.6861], ["O", 0.0215, 0.751, 0.6292], ["O", 0.7405, 0.4792, 0.6287], ["O", 0.7034, 0.0702, 0.7368], ["O", 0.2764, 0.6599, 0.8784], ["Si", 0.5009, 0.4775, 0.9286], ["O", 0.0941, 0.2056, 0.6704], ["O", 0.2635, 0.2416, 0.7501], ["O", 0.3614, 0.0503, 0.6814], ["O", 0.5234, 0.1978, 0.9141], ["O", 0.4073, 0.2691, 0.8592], ["O", 0.274, 0.7843, 0.7812], ["O", 0.2893, 0.189, 0.6362], ["Si", 0.6371, 0.4473, 0.6554], ["O", 0.1158, 0.7786, 0.8697], ["Si", 0.9881, 0.802, 0.6597], ["Si", 0.8669, 0.6775, 0.7636], ["Si", 0.9903, 0.4878, 0.7456], ["O", 0.2754, 0.0202, 0.7658], ["O", 0.0161, 0.1303, 0.9203], ["Si", 0.6286, 0.1187, 0.8108], ["O", 0.7501, 0.8501, 0.9067], ["O", 0.8024, 0.7153, 0.8636], ["O", 0.5222, 0.6266, 0.9189], ["O", 0.9574, 0.8498, 0.7651], ["O", 0.3532, 0.8523, 0.8317], ["O", 0.6352, 0.2828, 0.9634], ["O", 0.0046, 0.058, 0.6313], ["Ho", 0.3539, 0.6194, 0.7672], ["Si", 0.1463, 0.1095, 0.653], ["O", 0.8377, 0.6787, 0.9621], ["Si", 0.8565, 0.5877, 0.7047], ["Si", 0.4087, 0.3646, 0.7366], ["O", 0.9563, 0.8072, 0.9138], ["O", 0.9044, 0.1986, 0.878], ["O", 0.6138, 0.7356, 0.6859], ["O", 0.8344, 0.7834, 0.653]]}, "structure_after_r2scan": {"lattice_angstrom": [[9.567, 5.524, 0.0], [-9.567, 5.524, 0.0], [0.0, 0.0, 46.868]], "sites_fractional": [["Ga", 0.0161, 0.5091, 0.6016], ["Ga", 0.1533, 0.8284, 0.598], ["Ga", 0.9954, 0.0042, 0.5931], ["Ga", 0.1713, 0.3368, 0.5917], ["Ga", 0.342, 0.671, 0.5989], ["Ga", 0.3321, 0.1682, 0.5992], ["Ga", 0.5074, 0.5013, 0.6028], ["Ga", 0.6684, 0.8357, 0.5982], ["Ga", 0.4982, 1.0, 0.5998], ["Ga", 0.6814, 0.3499, 0.5975], ["Ga", 0.8466, 0.6642, 0.6011], ["Ga", 0.8356, 0.1711, 0.5996], ["N", 0.176, 0.6744, 0.5851], ["N", 0.3268, 0.9987, 0.5865], ["N", 0.169, 0.1697, 0.5827], ["N", 0.3432, 0.5017, 0.5854], ["N", 0.5027, 0.8372, 0.5844], ["N", 0.5025, 0.3343, 0.5865], ["N", 0.6739, 0.6658, 0.5877], ["N", 0.8294, 0.0053, 0.5834], ["N", 0.6685, 0.1728, 0.5869], ["N", 0.8544, 0.5078, 0.5833], ["N", 0.9965, 0.8396, 0.5823], ["N", 0.0042, 0.3381, 0.5852], ["Ga", 0.1674, 0.6673, 0.5437], ["Ga", 0.3319, 0.9992, 0.5441], ["Ga", 0.1676, 0.1663, 0.5416], ["Ga", 0.3371, 0.5022, 0.543], ["Ga", 0.5001, 0.8341, 0.5434], ["Ga", 0.5001, 0.334, 0.5441], ["Ga", 0.6684, 0.6662, 0.5448], ["Ga", 0.8314, 0.0005, 0.5425], ["Ga", 0.6667, 0.1673, 0.5442], ["Ga", 0.8371, 0.5022, 0.5429], ["Ga", 0.9991, 0.8328, 0.542], ["Ga", 0.9986, 0.3346, 0.5431], ["N", 0.0, 0.5, 0.5296], ["N", 0.1667, 0.8333, 0.5296], ["N", 0.0, 0.0, 0.5296], ["N", 0.1667, 0.3333, 0.5296], ["N", 0.3333, 0.6667, 0.5296], ["N", 0.3333, 0.1667, 0.5296], ["N", 0.5, 0.5, 0.5296], ["N", 0.6667, 0.8333, 0.5296], ["N", 0.5, 0.0, 0.5296], ["N", 0.6667, 0.3333, 0.5296], ["N", 0.8333, 0.6667, 0.5296], ["N", 0.8333, 0.1667, 0.5296], ["Ga", 0.0, 0.5, 0.4878], ["Ga", 0.1667, 0.8333, 0.4878], ["Ga", 0.0, 0.0, 0.4878], ["Ga", 0.1667, 0.3333, 0.4878], ["Ga", 0.3333, 0.6667, 0.4878], ["Ga", 0.3333, 0.1667, 0.4878], ["Ga", 0.5, 0.5, 0.4878], ["Ga", 0.6667, 0.8333, 0.4878], ["Ga", 0.5, 0.0, 0.4878], ["Ga", 0.6667, 0.3333, 0.4878], ["Ga", 0.8333, 0.6667, 0.4878], ["Ga", 0.8333, 0.1667, 0.4878], ["N", 0.1667, 0.6667, 0.4742], ["N", 0.3333, 1.0, 0.4742], ["N", 0.1667, 0.1667, 0.4742], ["N", 0.3333, 0.5, 0.4742], ["N", 0.5, 0.8333, 0.4742], ["N", 0.5, 0.3333, 0.4742], ["N", 0.6667, 0.6667, 0.4742], ["N", 0.8333, 1.0, 0.4742], ["N", 0.6667, 0.1667, 0.4742], ["N", 0.8333, 0.5, 0.4742], ["N", 0.0, 0.8333, 0.4742], ["N", 1.0, 0.3333, 0.4742], ["Ga", 0.1667, 0.6667, 0.4324], ["Ga", 0.3333, 1.0, 0.4324], ["Ga", 0.1667, 0.1667, 0.4324], ["Ga", 0.3333, 0.5, 0.4324], ["Ga", 0.5, 0.8333, 0.4324], ["Ga", 0.5, 0.3333, 0.4324], ["Ga", 0.6667, 0.6667, 0.4324], ["Ga", 0.8333, 1.0, 0.4324], ["Ga", 0.6667, 0.1667, 0.4324], ["Ga", 0.8333, 0.5, 0.4324], ["Ga", 0.0, 0.8333, 0.4324], ["Ga", 1.0, 0.3333, 0.4324], ["N", 0.0, 0.5, 0.4187], ["N", 0.1667, 0.8333, 0.4187], ["N", 0.0, 0.0, 0.4187], ["N", 0.1667, 0.3333, 0.4187], ["N", 0.3333, 0.6667, 0.4187], ["N", 0.3333, 0.1667, 0.4187], ["N", 0.5, 0.5, 0.4187], ["N", 0.6667, 0.8333, 0.4187], ["N", 0.5, 0.0, 0.4187], ["N", 0.6667, 0.3333, 0.4187], ["N", 0.8333, 0.6667, 0.4187], ["N", 0.8333, 0.1667, 0.4187], ["Ga", 0.0, 0.5, 0.377], ["Ga", 0.1667, 0.8333, 0.377], ["Ga", 0.0, 0.0, 0.377], ["Ga", 0.1667, 0.3333, 0.377], ["Ga", 0.3333, 0.6667, 0.377], ["Ga", 0.3333, 0.1667, 0.377], ["Ga", 0.5, 0.5, 0.377], ["Ga", 0.6667, 0.8333, 0.377], ["Ga", 0.5, 0.0, 0.377], ["Ga", 0.6667, 0.3333, 0.377], ["Ga", 0.8333, 0.6667, 0.377], ["Ga", 0.8333, 0.1667, 0.377], ["N", 0.1667, 0.6667, 0.3633], ["N", 0.3333, 1.0, 0.3633], ["N", 0.1667, 0.1667, 0.3633], ["N", 0.3333, 0.5, 0.3633], ["N", 0.5, 0.8333, 0.3633], ["N", 0.5, 0.3333, 0.3633], ["N", 0.6667, 0.6667, 0.3633], ["N", 0.8333, 1.0, 0.3633], ["N", 0.6667, 0.1667, 0.3633], ["N", 0.8333, 0.5, 0.3633], ["N", 0.0, 0.8333, 0.3633], ["N", 1.0, 0.3333, 0.3633], ["H", 0.3333, 1.0, 0.3416], ["H", 0.1667, 0.1667, 0.3416], ["H", 0.3333, 0.5, 0.3416], ["H", 0.5, 0.8333, 0.3416], ["H", 0.6667, 0.6667, 0.3416], ["H", 0.6667, 0.1667, 0.3416], ["H", 0.8333, 0.5, 0.3416], ["H", 0.0, 0.8333, 0.3416], ["H", 1.0, 0.3333, 0.3416], ["Ga", 0.9966, 0.4946, 0.0033], ["Ga", 0.1581, 0.8315, 0.0019], ["Ga", 0.9979, 0.9952, 0.9997], ["Ga", 0.1622, 0.3303, 0.9991], ["Ga", 0.3294, 0.6677, 0.0015], ["Ga", 0.3301, 0.1673, 0.9986], ["Ga", 0.4965, 0.4949, 0.999], ["Ga", 0.6674, 0.8289, 0.9992], ["Ga", 0.4975, 0.9996, 0.0007], ["Ga", 0.6607, 0.3269, 0.0007], ["Ga", 0.8277, 0.6616, 0.0006], ["Ga", 0.837, 0.166, 0.9983], ["N", 0.1661, 0.6691, 0.0148], ["N", 0.3294, 0.9967, 0.013], ["N", 0.1646, 0.1636, 0.0132], ["N", 0.3302, 0.501, 0.0124], ["N", 0.4987, 0.8328, 0.0123], ["N", 0.4958, 0.3299, 0.0144], ["N", 0.6611, 0.661, 0.0138], ["N", 0.8315, 0.9964, 0.013], ["N", 0.6669, 0.1604, 0.0134], ["N", 0.8277, 0.4942, 0.0137], ["N", 0.9946, 0.8281, 0.0155], ["N", 0.9983, 0.33, 0.0151], ["Ga", 0.1669, 0.6675, 0.0562], ["Ga", 0.3328, 0.0003, 0.0551], ["Ga", 0.1666, 0.1661, 0.0547], ["Ga", 0.3328, 0.4994, 0.0548], ["Ga", 0.5006, 0.8337, 0.0551], ["Ga", 0.4992, 0.3329, 0.0553], ["Ga", 0.6657, 0.6656, 0.0551], ["Ga", 0.8335, 1.0, 0.0546], ["Ga", 0.6679, 0.1661, 0.0551], ["Ga", 0.8319, 0.4994, 0.0554], ["Ga", 0.999, 0.833, 0.0561], ["Ga", 0.9998, 0.3318, 0.0557], ["N", 0.0, 0.5, 0.0691], ["N", 0.1667, 0.8333, 0.0691], ["N", 0.0, 0.0, 0.0691], ["N", 0.1667, 0.3333, 0.0691], ["N", 0.3333, 0.6667, 0.0691], ["N", 0.3333, 0.1667, 0.0691], ["N", 0.5, 0.5, 0.0691], ["N", 0.6667, 0.8333, 0.0691], ["N", 0.5, 0.0, 0.0691], ["N", 0.6667, 0.3333, 0.0691], ["N", 0.8333, 0.6667, 0.0691], ["N", 0.8333, 0.1667, 0.0691], ["Ga", 0.0, 0.5, 0.1108], ["Ga", 0.1667, 0.8333, 0.1108], ["Ga", 0.0, 0.0, 0.1108], ["Ga", 0.1667, 0.3333, 0.1108], ["Ga", 0.3333, 0.6667, 0.1108], ["Ga", 0.3333, 0.1667, 0.1108], ["Ga", 0.5, 0.5, 0.1108], ["Ga", 0.6667, 0.8333, 0.1108], ["Ga", 0.5, 0.0, 0.1108], ["Ga", 0.6667, 0.3333, 0.1108], ["Ga", 0.8333, 0.6667, 0.1108], ["Ga", 0.8333, 0.1667, 0.1108], ["N", 0.1667, 0.6667, 0.1245], ["N", 0.3333, 1.0, 0.1245], ["N", 0.1667, 0.1667, 0.1245], ["N", 0.3333, 0.5, 0.1245], ["N", 0.5, 0.8333, 0.1245], ["N", 0.5, 0.3333, 0.1245], ["N", 0.6667, 0.6667, 0.1245], ["N", 0.8333, 1.0, 0.1245], ["N", 0.6667, 0.1667, 0.1245], ["N", 0.8333, 0.5, 0.1245], ["N", 0.0, 0.8333, 0.1245], ["N", 1.0, 0.3333, 0.1245], ["Ga", 0.1667, 0.6667, 0.1662], ["Ga", 0.3333, 1.0, 0.1662], ["Ga", 0.1667, 0.1667, 0.1662], ["Ga", 0.3333, 0.5, 0.1662], ["Ga", 0.5, 0.8333, 0.1662], ["Ga", 0.5, 0.3333, 0.1662], ["Ga", 0.6667, 0.6667, 0.1662], ["Ga", 0.8333, 1.0, 0.1662], ["Ga", 0.6667, 0.1667, 0.1662], ["Ga", 0.8333, 0.5, 0.1662], ["Ga", 0.0, 0.8333, 0.1662], ["Ga", 1.0, 0.3333, 0.1662], ["N", 0.0, 0.5, 0.1799], ["N", 0.1667, 0.8333, 0.1799], ["N", 0.0, 0.0, 0.1799], ["N", 0.1667, 0.3333, 0.1799], ["N", 0.3333, 0.6667, 0.1799], ["N", 0.3333, 0.1667, 0.1799], ["N", 0.5, 0.5, 0.1799], ["N", 0.6667, 0.8333, 0.1799], ["N", 0.5, 0.0, 0.1799], ["N", 0.6667, 0.3333, 0.1799], ["N", 0.8333, 0.6667, 0.1799], ["N", 0.8333, 0.1667, 0.1799], ["Ga", 0.0, 0.5, 0.2217], ["Ga", 0.1667, 0.8333, 0.2217], ["Ga", 0.0, 0.0, 0.2217], ["Ga", 0.1667, 0.3333, 0.2217], ["Ga", 0.3333, 0.6667, 0.2217], ["Ga", 0.3333, 0.1667, 0.2217], ["Ga", 0.5, 0.5, 0.2217], ["Ga", 0.6667, 0.8333, 0.2217], ["Ga", 0.5, 0.0, 0.2217], ["Ga", 0.6667, 0.3333, 0.2217], ["Ga", 0.8333, 0.6667, 0.2217], ["Ga", 0.8333, 0.1667, 0.2217], ["N", 0.1667, 0.6667, 0.2353], ["N", 0.3333, 1.0, 0.2353], ["N", 0.1667, 0.1667, 0.2353], ["N", 0.3333, 0.5, 0.2353], ["N", 0.5, 0.8333, 0.2353], ["N", 0.5, 0.3333, 0.2353], ["N", 0.6667, 0.6667, 0.2353], ["N", 0.8333, 1.0, 0.2353], ["N", 0.6667, 0.1667, 0.2353], ["N", 0.8333, 0.5, 0.2353], ["N", 0.0, 0.8333, 0.2353], ["N", 1.0, 0.3333, 0.2353], ["H", 0.3333, 1.0, 0.2571], ["H", 0.1667, 0.1667, 0.2571], ["H", 0.3333, 0.5, 0.2571], ["H", 0.5, 0.8333, 0.2571], ["H", 0.6667, 0.6667, 0.2571], ["H", 0.6667, 0.1667, 0.2571], ["H", 0.8333, 0.5, 0.2571], ["H", 0.0, 0.8333, 0.2571], ["H", 1.0, 0.3333, 0.2571], ["O", 0.4691, 0.0028, 0.9568], ["Si", 0.9658, 0.8103, 0.948], ["Si", 0.4018, 0.9388, 0.6671], ["O", 0.7446, 0.6182, 0.7885], ["Ho", 0.9211, 0.603, 0.8515], ["O", 0.0937, 0.6331, 0.9163], ["O", 0.3966, 0.4988, 0.7304], ["O", 0.4166, 0.9188, 0.7394], ["O", 0.8017, 0.6391, 0.7315], ["O", 0.8245, 0.9932, 0.6772], ["O", 0.4875, 0.0371, 0.7893], ["O", 0.9378, 0.5719, 0.7656], ["O", 0.6495, 0.8031, 0.9614], ["Si", 0.2117, 0.72, 0.8143], ["Si", 0.9329, 0.96, 0.7833], ["O", 0.0923, 0.0719, 0.7935], ["Si", 0.9284, 0.1176, 0.6567], ["O", 0.5334, 0.863, 0.9205], ["Si", 0.3139, 0.3246, 0.8756], ["Si", 0.6526, 0.3433, 0.9048], ["O", 0.6645, 0.388, 0.8707], ["Si", 0.8611, 0.826, 0.8885], ["O", 0.634, 0.4637, 0.9203], ["O", 0.1064, 0.7883, 0.9602], ["O", 0.5603, 0.1774, 0.7157], ["O", 0.4156, 0.304, 0.7043], ["O", 0.0304, 0.3637, 0.9183], ["Si", 0.4066, 0.8666, 0.9348], ["O", 0.4926, 0.7263, 0.8476], ["O", 0.756, 0.1691, 0.7911], ["Ho", 0.664, 0.6981, 0.8199], ["Si", 0.9971, 0.1281, 0.886], ["Si", 0.2392, 0.1352, 0.7779], ["O", 0.9667, 0.4545, 0.8683], ["O", 0.7093, 0.5115, 0.6851], ["O", 0.8718, 0.1784, 0.9605], ["O", 0.4785, 0.0016, 0.6374], ["O", 0.1463, 0.534, 0.7501], ["O", 0.9092, 0.308, 0.7506], ["Si", 0.5501, 0.3152, 0.8455], ["Si", 0.4936, 0.8441, 0.8255], ["O", 0.9481, 0.9756, 0.873], ["Si", 0.2161, 0.6224, 0.6567], ["O", 0.0365, 0.5148, 0.9658], ["O", 0.4426, 0.519, 0.7931], ["O", 0.2444, 0.5888, 0.8215], ["Si", 0.1943, 0.7333, 0.8908], ["Si", 0.5528, 0.0263, 0.7207], ["Ho", 0.4163, 0.5422, 0.6838], ["O", 0.2605, 0.7889, 0.6616], ["O", 0.658, 0.8582, 0.6356], ["O", 0.5158, 0.7877, 0.7954], ["O", 0.3455, 0.6332, 0.6366], ["O", 0.8927, 0.0582, 0.7635], ["O", 0.5185, 0.946, 0.6898], ["O", 0.7871, 0.3283, 0.9096], ["O", 0.2345, 0.5557, 0.6852], ["Si", 0.8159, 0.1491, 0.7607], ["Si", 0.014, 0.2448, 0.9414], ["O", 0.3025, 0.7278, 0.9563], ["O", 0.5225, 0.3814, 0.7593], ["Si", 0.6167, 0.7811, 0.9282], ["O", 0.8249, 0.8928, 0.8088], ["O", 0.9129, 0.4816, 0.7147], ["O", 0.1509, 0.224, 0.8725], ["O", 0.8689, 0.1961, 0.6383], ["Si", 0.4876, 0.1647, 0.948], ["O", 0.0718, 0.5314, 0.6389], ["Si", 0.484, 0.4, 0.7926], ["Si", 0.3573, 0.9375, 0.7696], ["Si", 0.3282, 0.5985, 0.8523], ["Si", 0.4702, 0.2008, 0.6914], ["O", 0.36, 0.2403, 0.7999], ["O", 0.4671, 0.4524, 0.9619], ["O", 0.0554, 0.679, 0.8163], ["O", 0.5168, 0.4873, 0.6442], ["O", 0.0033, 0.9556, 0.9624], ["O", 0.1511, 0.313, 0.9612], ["Si", 0.7183, 0.8338, 0.6649], ["Si", 0.9219, 0.3389, 0.8924], ["O", 0.3098, 0.8699, 0.9097], ["O", 0.346, 0.149, 0.9603], ["O", 0.5962, 0.2176, 0.8293], ["O", 0.6177, 0.9978, 0.8331], ["O", 0.5527, 0.2761, 0.6622], ["O", 0.5807, 0.4367, 0.822], ["Si", 0.1272, 0.6543, 0.9491], ["O", 0.0972, 0.9523, 0.6677], ["O", 0.3458, 0.4662, 0.8583], ["O", 0.367, 0.3594, 0.9082], ["O", 0.9738, 0.6996, 0.6863], ["O", 0.0119, 0.7456, 0.6293], ["O", 0.734, 0.4738, 0.6292], ["O", 0.6925, 0.0601, 0.7371], ["O", 0.2685, 0.6484, 0.8781], ["Si", 0.4935, 0.4718, 0.9284], ["O", 0.0885, 0.1972, 0.671], ["O", 0.2533, 0.2322, 0.7501], ["O", 0.354, 0.0453, 0.6814], ["O", 0.5157, 0.1922, 0.914], ["O", 0.3985, 0.2576, 0.8596], ["O", 0.2682, 0.776, 0.7811], ["O", 0.2812, 0.1797, 0.6365], ["Si", 0.6307, 0.4419, 0.6559], ["O", 0.1053, 0.7658, 0.8696], ["Si", 0.9783, 0.7929, 0.6603], ["Si", 0.8616, 0.6676, 0.7644], ["Si", 0.9833, 0.477, 0.7459], ["O", 0.2646, 0.0109, 0.7664], ["O", 0.0084, 0.124, 0.9203], ["Si", 0.6201, 0.1105, 0.8106], ["O", 0.7456, 0.8403, 0.907], ["O", 0.7976, 0.7082, 0.8634], ["O", 0.513, 0.6209, 0.9192], ["O", 0.9501, 0.8398, 0.7658], ["O", 0.3459, 0.843, 0.8318], ["O", 0.628, 0.2766, 0.9635], ["O", 0.9973, 0.0486, 0.6319], ["Ho", 0.3489, 0.6143, 0.7674], ["Si", 0.139, 0.0999, 0.6536], ["O", 0.8365, 0.6746, 0.962], ["Si", 0.8491, 0.5787, 0.7054], ["Si", 0.3985, 0.3561, 0.7368], ["O", 0.9544, 0.8031, 0.9136], ["O", 0.895, 0.1907, 0.8781], ["O", 0.6029, 0.7311, 0.6864], ["O", 0.8247, 0.7751, 0.6545]]}, "definitions": "The barrier for holes is the channel's valence edge less the insulator's, and that for electrons is the insulator's conduction edge less the channel's. By our own rule, the glass's valence edge passes over one filled level for every 20 anions, which in oxides usually puts it 0.2 to 0.7 eV under the highest, and with nitrogen can put it further. Its conduction edge passes over up to as many empty levels that are spread over fewer than ten atoms.", "run_times": ["r²SCAN and HSE06 on the channel's crystal in our DFT code (4 atoms): 11 s on 16 vCPUs (Intel Xeon).", "melt, quench and vibrations of the glass with PET-MAD, 6 runs (115 atoms): 1,109 to 2,383 s each on 4 vCPUs (AMD EPYC, Intel Xeon).", "r²SCAN relaxation of the glass in our DFT code, 6 runs (115 atoms): 134 to 605 s each on 16 vCPUs (AMD EPYC, Intel Xeon).", "levels of the glass in our DFT code, once with HSE06 and twice with dielectric-dependent PBE0, 6 runs (115 atoms): 195 to 886 s each on 16 vCPUs (AMD EPYC, Intel Xeon).", "melt and quench of the insulator on the channel with PET-MAD, 10 runs (295 atoms): 1,285 to 1,988 s each on 16 vCPUs (AMD EPYC, Intel Xeon).", "r²SCAN relaxation of the stack in our DFT code, 10 runs (385 atoms): 460 to 963 s each on 16 vCPUs (AMD EPYC, Intel Xeon)."]}